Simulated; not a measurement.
{"formula": "La11Mg9Co4", "space_group": "Cmmm", "property": "relaxed structure and formation energy", "method": {"name": "r²SCAN", "program": "dft", "known_error": "On magnetic metals in our tests, it missed measured formation enthalpies by 0.08 eV per atom and volumes by 2% on average. Its competing phases and elements may have used any of our builds. Put on one zero, their energies agreed within 0.13 meV per atom in nine of ten, but about one magnetic run in fifty ended in another state."}, "notes": ["A learned potential took the relaxation's first steps, and DFT finished it. No distortion of lower symmetry was looked for, except any that an order of spins or orbitals brings, so the crystal may be unstable against one.", "The hull is built from a list of measured and predicted phases of these elements, in the same method. Most of those were relaxed by a learned potential and then loosely by DFT, which in a few left the potential's cell as it was.", "In our tests the cohesive energies of 22 transition metals missed by 0.4 eV per atom on average, and a compound carries its elements' errors in proportion.", "The states at the Fermi level are averaged over about 0.1 eV.", "A label such as La1 counts that element's sites, in the structure's order.", "The formation energy is relative to double hcp La, hcp Mg and ferromagnetic fcc Co (lower in r²SCAN than its usual form).", "Our list of phases has no other structure of this formula, so none was compared.", "r²SCAN puts the magnetic metals Cr, Fe and Co too low in energy beside many of their compounds, so one that has been made can seem unstable, most of all where that element is among its competing phases. In our tests, the formation energies of CoSb, Co₂P, Zr₂Co, HfCo₂, FeGe, FeSi and Cr₃Si lay about 0.1 to 0.2 eV per atom above measured ones, but those of Pt's alloys with Cr or Fe (CrPt₃, FePt, FePt₃ and Fe₃Pt) lay about as far below.", "r²SCAN can give a metal moments that are too large, or that the real one lacks, and can choose the wrong order."], "caution": "Some of these results are doubtful; see the notes after them.", "structure": {"cell": {"a": 15.296, "b": 23.089, "c": 3.857}, "sites": [["La", "2a", 0, 0, 0], ["La", "4g", 0.3045, 0, 0], ["La", "4i", 0, 0.1533, 0], ["La", "4i", 0, 0.3645, 0], ["La", "8p", 0.2401, 0.3369, 0], ["Mg", "2c", 0.5, 0, 0.5], ["Mg", "8q", 0.1071, 0.2527, 0.5], ["Mg", "8q", 0.1464, 0.0714, 0.5], ["Co", "8q", 0.1357, 0.4084, 0.5]], "relaxed_in": "r²SCAN", "before_relaxation": {"source": "a calculated one from the Alexandria database", "space_group": "Cmmm", "cell": {"a": 15.041, "b": 22.727, "c": 3.846}, "sites": [["La", "2a", 0, 0, 0], ["La", "4g", 0.3135, 0, 0], ["La", "4i", 0, 0.1557, 0], ["La", "4i", 0, 0.3743, 0], ["La", "8p", 0.2441, 0.3361, 0], ["Mg", "2c", 0.5, 0, 0.5], ["Mg", "8q", 0.1037, 0.2604, 0.5], ["Mg", "8q", 0.15, 0.0696, 0.5], ["Co", "8q", 0.1487, 0.3957, 0.5]]}}, "values": {"formation_energy_eV_per_atom": -0.054, "energy_above_hull_meV_per_atom": 59, "cohesive_energy_eV_per_atom": 3.28, "band_gap_eV": 0.0, "states_at_fermi_level_per_eV_per_atom": 0.71, "unenhanced_sommerfeld_coefficient_mJ_per_K2_per_mol_of_atoms": 1.68, "density_g_per_cm3": 4.83, "volume_Å3_per_atom": 28.38, "magnetic_order": "ferromagnetic", "kind_of_order_is_decided_in_this_method": false, "net_moment_μB_per_formula_unit": 3.46, "dimensions_of_bonding": 3, "is_polar": false, "nearest_neighbours_Å": {"Mg–Co": 2.96, "La–Co": 3.0, "Mg–Mg": 3.28, "La–Mg": 3.35}, "neighbours": {"La1": "8 Mg at 3.38 Å and 4 La (2 at 3.54 and 2 at 3.86 Å) [cuboctahedron]", "La2 and La4": "4 Co at 3.00 to 3.01 Å, 6 Mg at 3.50 to 3.68 Å and 4 La at 3.73 to 3.86 Å", "La3": "8 Mg (4 at 3.42 and 4 at 3.51 Å) and 5 La (1 at 3.54, 2 at 3.86 and 2 at 3.98 Å)", "La5": "2 Co at 3.00 Å (80° apart), 6 Mg (2 at 3.35, 2 at 3.41 and 2 at 3.67 Å) and 6 La at 3.73 to 4.03 Å", "Mg1": "4 Co at 2.96 Å and 8 La (4 at 3.56 and 4 at 3.68 Å)", "Mg2 and Mg3": "1 Mg at 3.28 to 3.30 Å, 8 La at 3.35 to 3.67 Å and 1 Co at 3.37 to 3.62 Å", "Co": "2 Mg at 2.96 and 3.37 Å and 6 La (4 at 3.00 and 2 at 3.01 Å)"}, "shortest_distances_of_other_pairs_Å": {"Co–Co": 3.86}, "lowest_mixture_of_other_formulas": [{"formula": "LaMg", "space_group": "Pm-3m", "share_of_atoms": 0.417, "formation_energy_eV_per_atom": -0.125, "structure_is_from": "the Materials Project"}, {"formula": "LaCo", "space_group": "P6_3/mmc", "share_of_atoms": 0.333, "formation_energy_eV_per_atom": -0.07, "structure_is_from": "our own calculations"}, {"formula": "LaMg2", "space_group": "Fd-3m", "share_of_atoms": 0.25, "formation_energy_eV_per_atom": -0.15, "structure_is_from": "the Materials Project"}], "energy_above_that_mixture_meV_per_atom": 59}, "notes_on_the_results": {"notes": ["The magnetic order is undecided, since the lowest states are too close to rank with confidence."]}, "run_times": {"relaxation_and_ground_state": ["The learned potential PET-OMat, first guess at the structure, which DFT may not use (24 atoms): 10 s on 4 vCPUs (Intel Xeon).", "r²SCAN single point, 22 runs: from 26 s (24 atoms, 64 k-points, light settings) to 6.6 min (24 atoms, 64 k-points, spin-polarised, light settings) on 4 vCPUs, summing to 66 min.", "r²SCAN single point, 2 runs (48 atoms, spin-polarised): 4 s (32 k-points, light settings) and 9 s (80 k-points) on one H100 GPU.", "r²SCAN single point, 2 runs (48 atoms, spin-polarised): 2.6 min (48 k-points, light settings) and 4.0 min (80 k-points) on 16 vCPUs.", "r²SCAN relaxation (24 atoms, 64 k-points, spin-polarised, 13 steps): 14 min on 4 vCPUs (Intel Xeon 6975P-C).", "r²SCAN single point with band energies (24 atoms, 160 k-points, bands at 72 k-points, spin-polarised): 3.1 min on 16 vCPUs (AMD EPYC).", "Together these used 7.9 vCPU-hours and 14 s of an H100."]}}